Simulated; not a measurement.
{"material": "amorphous Si₆₉Mg₂₁Al₁₀ oxide", "family": "silicate glasses and oxynitrides", "design": {"base": "Si", "second": "Al", "second_percent": 10, "third": "Mg", "third_percent": 21, "fourth": null, "fourth_percent": 0, "nitrogen": 0}, "nominal_atomic_percent": {"Al": 3.65, "Mg": 7.66, "O": 63.5, "Si": 25.18}, "method": "One cell of this glass, which learned potentials quenched from the melt and DFT then relaxed. One cell's values scatter about the glass's. Springs kept the hot anions from pairing. So fast a quench leaves more disorder than a real glass has, and the composition may really crystallise or unmix. VASP then calculated the cells in r²SCAN+rVV10 at one k-point, without spin. A cell counts as relaxed if no force is over 0.15 eV/Å. A learned potential proposes how the ions follow a strain or a field, and directions in which it slides are pinned. That can leave one cell's modulus a fifth too high. The moduli are Voigt's averages, an upper bound. Neighbours are counted within 1.32 times the cation's usual distance to its three nearest anions, and their means are over the cations. The mean bond length averages each kind of bond's median. The formation energy is from the elements' crystals and molecules, whose runs had their own cutoff and k-meshes, with no correction. The electrons' responses are plain r²SCAN's. The spectrum is of independent electrons on a finer mesh, with the empty bands raised by HSE06's shift. Tauc's line is fitted where α is 30,000 to 200,000 per cm, and no gap is given where it ends well below the cells' lowest transitions. The index is at 633 nm, from ε∞ in a finite field, with that spectrum's dispersion.", "check_against_measurements": {"summary": "Against measurements on dense films and bulk glasses of oxides and oxynitrides, this method's mean error, and its root-mean-square error in a change, were: density 1% low and 5% (45 cases); Young's modulus 18% low and 21% (29 cases); index 1% high and 3% (34 cases); dielectric constant κ 3% low and 37% (76 cases); Tauc gap 13% low and 23% (31 cases, and 1 with no value). Over amorphous materials of all sorts, they were 1% high and 2% for 50 bond lengths, and 1% high and 13% for 53 coordination numbers. No formation energy or thermal conductivity was compared.", "properties": {"density": {"bar": "met", "least_change_taken_as_resolved": "12%"}, "Young's modulus": {"bar": "missed, with an error in a change of 21% (23% among films), against a bar of 11% and 64% for predicting no change", "least_change_taken_as_resolved": "26%"}, "refractive index": {"bar": "missed, with an error in a change of 4.1% among films, against a bar of 3.5% and 19% for predicting no change", "least_change_taken_as_resolved": "7%"}, "dielectric constant κ": {"bar": "missed, with an error in a change of 37% (45% among films), against a bar of 15% and 90% for predicting no change", "least_change_taken_as_resolved": "57%"}, "Tauc gap": {"bar": "missed, with an error in a change of 23%, against a bar of 9% and 39% for predicting no change", "least_change_taken_as_resolved": "26%"}, "mean bond length": {"bar": "missed, with an error in a change of 2.7% among films, against a bar of 2% and 22% for predicting no change", "least_change_taken_as_resolved": "4%"}, "mean coordination number": {"bar": "missed, with an error in a change of 13% (15% among films), against a bar of 10% and 69% for predicting no change", "least_change_taken_as_resolved": "17%"}}}, "atoms_in_the_cell": {"Al": 4, "Mg": 7, "O": 63, "Si": 25}, "density_g_per_cm3": 2.277, "youngs_modulus_gpa": 60.838, "mean_coordination": 4.056, "mean_bond_length_angstrom": 1.714, "formation_energy_ev_per_atom": -2.985, "bulk_modulus_gpa": 34.444, "shear_modulus_gpa": 25.231, "failures": [], "structure_from_the_learned_potential": {"cubic_cell_side_angstrom": 11.318, "positions_angstrom": {"Al": [[8.377, 1.423, 7.966], [5.236, 4.315, 11.196], [7.032, 8.248, 8.2], [2.585, 8.997, 10.029]], "Mg": [[2.089, 6.368, 8.139], [3.048, 3.028, 3.762], [9.66, 11.221, 6.025], [0.945, 0.905, 2.357], [10.835, 9.387, 3.573], [7.961, 2.339, 10.535], [1.8, 2.893, 6.558]], "O": [[10.83, 2.329, 2.657], [6.821, 10.409, 4.802], [6.691, 4.976, 8.004], [5.191, 0.326, 6.513], [10.739, 3.986, 0.538], [5.885, 9.654, 1.289], [10.141, 3.782, 4.78], [8.238, 10.135, 0.186], [5.445, 6.421, 3.701], [8.786, 2.197, 0.894], [1.262, 7.373, 6.835], [6.141, 5.292, 0.947], [10.529, 5.097, 9.549], [9.425, 2.705, 9.093], [0.893, 6.637, 4.252], [4.344, 4.835, 5.476], [8.216, 0.625, 9.564], [7.873, 5.839, 2.793], [7.217, 5.437, 5.375], [2.914, 10.993, 5.292], [8.008, 7.072, 7.346], [11.234, 3.515, 7.324], [1.241, 2.898, 4.625], [2.529, 1.448, 10.933], [0.665, 0.539, 9.212], [6.035, 10.719, 10.215], [7.542, 7.638, 0.945], [7.527, 7.853, 4.477], [7.903, 11.297, 6.948], [4.691, 0.631, 0.841], [8.082, 9.329, 9.041], [3.686, 9.793, 11.07], [3.005, 5.22, 3.366], [2.679, 1.765, 2.252], [0.531, 4.636, 2.791], [6.989, 2.38, 7.751], [8.984, 4.541, 6.966], [9.408, 9.737, 4.845], [0.584, 10.981, 6.631], [8.593, 5.358, 0.168], [4.204, 3.237, 0.76], [2.267, 9.9, 8.536], [3.587, 2.238, 5.449], [4.266, 6.212, 7.648], [5.877, 7.558, 9.327], [4.435, 5.336, 10.076], [0.084, 1.426, 0.436], [4.649, 3.484, 7.841], [1.19, 9.044, 4.834], [9.5, 1.837, 6.506], [6.283, 3.323, 10.08], [8.178, 9.579, 2.652], [1.176, 8.563, 10.911], [0.763, 3.027, 9.693], [11.246, 8.837, 1.888], [1.665, 6.836, 1.674], [3.133, 7.438, 9.441], [0.483, 11.223, 3.965], [2.6, 1.05, 7.436], [3.261, 7.293, 4.976], [10.815, 6.697, 0.329], [2.381, 4.583, 7.266], [6.146, 9.251, 7.074]], "Si": [[0.564, 7.825, 0.857], [10.285, 2.539, 1.083], [3.566, 1.785, 0.862], [10.168, 5.345, 11.146], [3.974, 4.726, 7.065], [1.033, 1.601, 10.396], [6.16, 3.514, 8.447], [7.93, 9.386, 4.23], [0.019, 3.456, 3.759], [7.654, 10.49, 10.024], [6.491, 10.636, 6.401], [10.751, 3.601, 8.939], [1.36, 10.621, 5.176], [5.04, 10.493, 0.17], [4.576, 6.678, 9.228], [1.677, 7.55, 5.352], [4.071, 6.017, 4.399], [1.519, 5.897, 2.951], [7.731, 5.583, 6.92], [7.507, 6.041, 1.194], [7.45, 9.217, 1.251], [7.044, 6.374, 4.078], [9.892, 3.408, 6.328], [1.56, 11.198, 8.029], [3.722, 0.828, 6.161]]}}, "structure_relaxed_by_dft": {"cubic_cell_side_angstrom": 11.319, "positions_angstrom": {"Al": [[8.391, 1.421, 7.963], [5.234, 4.319, 11.2], [7.037, 8.242, 8.21], [2.578, 8.998, 10.008]], "Mg": [[2.076, 6.352, 8.14], [3.064, 3.019, 3.762], [9.685, 11.216, 6.042], [0.938, 0.902, 2.355], [10.845, 9.376, 3.588], [7.962, 2.324, 10.527], [1.8, 2.896, 6.54]], "O": [[10.831, 2.33, 2.65], [6.811, 10.408, 4.812], [6.708, 4.969, 8.01], [5.194, 0.325, 6.53], [10.727, 3.982, 0.533], [5.879, 9.662, 1.265], [10.143, 3.786, 4.77], [8.249, 10.132, 0.19], [5.44, 6.447, 3.722], [8.777, 2.182, 0.891], [1.198, 7.322, 6.839], [6.139, 5.298, 0.948], [10.521, 5.098, 9.541], [9.428, 2.706, 9.085], [0.88, 6.643, 4.236], [4.347, 4.832, 5.474], [8.256, 0.616, 9.558], [7.868, 5.847, 2.8], [7.218, 5.443, 5.385], [2.917, 10.997, 5.307], [8.023, 7.074, 7.361], [11.244, 3.511, 7.318], [1.247, 2.897, 4.608], [2.531, 1.461, 10.927], [0.658, 0.539, 9.215], [6.063, 10.743, 10.206], [7.532, 7.646, 0.954], [7.533, 7.859, 4.491], [7.91, 11.297, 6.951], [4.69, 0.639, 0.824], [8.093, 9.318, 9.047], [3.701, 9.804, 11.017], [3.003, 5.232, 3.367], [2.675, 1.761, 2.25], [0.531, 4.639, 2.777], [6.998, 2.37, 7.769], [9.007, 4.556, 6.962], [9.411, 9.743, 4.851], [0.574, 10.996, 6.629], [8.595, 5.379, 0.173], [4.205, 3.244, 0.766], [2.25, 9.888, 8.514], [3.58, 2.245, 5.465], [4.275, 6.204, 7.65], [5.877, 7.556, 9.332], [4.431, 5.338, 10.081], [0.082, 1.426, 0.43], [4.656, 3.481, 7.851], [1.186, 9.042, 4.864], [9.507, 1.837, 6.507], [6.286, 3.327, 10.091], [8.155, 9.59, 2.658], [1.183, 8.578, 10.917], [0.764, 3.032, 9.692], [11.236, 8.825, 1.898], [1.676, 6.845, 1.665], [3.124, 7.437, 9.428], [0.489, 11.218, 3.962], [2.598, 1.049, 7.45], [3.239, 7.285, 5.006], [10.837, 6.689, 0.32], [2.385, 4.573, 7.264], [6.153, 9.248, 7.09]], "Si": [[0.567, 7.829, 0.855], [10.278, 2.532, 1.078], [3.564, 1.792, 0.86], [10.169, 5.346, 11.141], [3.979, 4.719, 7.065], [1.03, 1.605, 10.394], [6.167, 3.511, 8.455], [7.931, 9.394, 4.24], [0.02, 3.458, 3.746], [7.681, 10.49, 10.024], [6.493, 10.636, 6.413], [10.755, 3.603, 8.932], [1.365, 10.622, 5.18], [5.044, 10.51, 0.143], [4.57, 6.68, 9.23], [1.647, 7.534, 5.367], [4.063, 6.025, 4.41], [1.518, 5.903, 2.94], [7.745, 5.585, 6.927], [7.505, 6.048, 1.199], [7.444, 9.226, 1.252], [7.041, 6.384, 4.09], [9.9, 3.41, 6.321], [1.549, 11.198, 8.028], [3.725, 0.833, 6.178]]}}, "run_times": ["melt and quench on the learned potential PET-MAD-S 1.6 (with VASP's single points, to correct its pressure), 6 runs (99 to 101 atoms): 4,930 to 8,057 s each on 4 vCPUs (AMD EPYC).", "r²SCAN+rVV10 relaxation in VASP, 6 runs (99 to 101 atoms): 221 to 764 s each on 16 vCPUs (AMD EPYC, Intel Xeon).", "r²SCAN response to a field in VASP, 4 runs (99 to 101 atoms): 721 to 1,322 s each on 16 vCPUs (AMD EPYC, Intel Xeon).", "r²SCAN response to a field in VASP (again, by damped steps, as the Born charges had missed their sum rule), 3 runs (99 to 101 atoms): 944 to 1,540 s each on 16 vCPUs (AMD EPYC, Intel Xeon).", "r²SCAN+rVV10 force constants in VASP, 4 runs (99 to 101 atoms): 443 to 1,266 s each on 16 vCPUs (AMD EPYC, Intel Xeon).", "r²SCAN+rVV10 elastic constants in VASP, 6 runs (99 to 101 atoms): 645 to 1,116 s each on 16 vCPUs (AMD EPYC, Intel Xeon).", "HSE06 levels in VASP, 4 runs (99 to 101 atoms): 113 to 170 s each on 16 vCPUs (AMD EPYC).", "r²SCAN optical spectrum in VASP, 4 runs (99 to 101 atoms): 531 to 1,001 s each on 16 vCPUs (AMD EPYC)."]}